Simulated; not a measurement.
{"material": "amorphous Al₈₁Si₁₉ oxide", "nominal_atomic_percent": {"Al": 31.21, "O": 61.46, "Si": 7.32}, "how_its_cells_were_made": "The learned potential PET-MAD-S 1.6 cooled 6 melts of about 102 atoms (starting temperature 3100 to 3400 K) at 69 to 76 K/ps, with its pressure corrected to DFT's, to 45% of their starting temperature, and then to 300 K in a few ps. VASP, in r²SCAN+rVV10 without spin, then relaxed each glass's atoms and volume at 0 K. Springs kept the hot anions from pairing. So fast a quench leaves more disorder than a real glass has, and the composition may really crystallise or unmix.", "cell": "Number 6 of 6. One cell's values scatter about the glass's.", "atoms_in_the_cell": {"Al": 32, "O": 64, "Si": 8}, "structure": {"method": "A learned potential's quench, last relaxed in r²SCAN+rVV10 by our DFT code.", "cubic_cell_side_angstrom": 10.69, "positions_angstrom": {"Al": [[2.38, 4.0, 2.66], [9.62, 7.54, 0.14], [10.11, 9.88, 4.29], [6.36, 7.73, 4.61], [1.76, 6.81, 7.22], [6.14, 1.07, 7.43], [8.09, 2.7, 2.18], [4.58, 5.11, 0.45], [8.77, 7.83, 2.66], [10.58, 4.02, 0.95], [0.48, 1.59, 2.19], [5.04, 5.28, 3.76], [9.09, 10.26, 9.57], [9.36, 1.06, 7.49], [7.59, 10.45, 3.57], [1.3, 9.76, 0.26], [3.5, 8.16, 1.33], [6.08, 9.25, 9.1], [1.97, 3.46, 7.0], [4.13, 4.79, 7.88], [3.82, 1.72, 6.46], [7.05, 5.87, 1.5], [7.89, 4.94, 4.19], [0.87, 2.0, 4.88], [9.89, 4.23, 6.04], [1.06, 6.66, 2.46], [4.87, 10.67, 4.39], [8.47, 1.75, 5.19], [2.41, 3.82, 10.19], [0.91, 1.56, 9.83], [2.98, 6.75, 4.35], [7.83, 9.38, 6.62]], "O": [[9.43, 4.39, 10.42], [2.67, 7.39, 2.7], [9.69, 8.09, 4.29], [3.9, 3.38, 6.87], [0.84, 9.54, 5.25], [1.03, 6.51, 4.25], [6.41, 10.0, 7.51], [5.06, 0.69, 0.27], [10.32, 7.37, 1.83], [5.07, 8.96, 1.54], [7.9, 4.48, 2.4], [2.47, 9.77, 7.29], [7.71, 1.52, 3.53], [2.02, 0.06, 9.55], [9.35, 5.69, 5.08], [9.83, 2.74, 1.97], [8.78, 9.62, 2.67], [0.82, 3.73, 5.61], [5.38, 5.49, 2.05], [2.44, 5.22, 7.31], [3.74, 6.74, 0.18], [6.28, 4.62, 4.69], [4.79, 6.95, 4.41], [3.99, 4.33, 9.57], [4.34, 9.35, 9.28], [2.18, 1.71, 6.02], [8.53, 10.4, 5.16], [5.35, 5.97, 7.95], [3.27, 4.97, 3.88], [2.65, 7.66, 5.88], [7.77, 1.58, 6.83], [8.08, 7.25, 1.03], [7.33, 10.38, 10.07], [7.84, 5.36, 8.47], [3.43, 9.88, 4.81], [8.71, 3.46, 4.95], [0.14, 7.07, 6.67], [1.13, 2.87, 0.38], [1.66, 2.5, 3.23], [6.89, 7.76, 9.17], [6.38, 1.86, 8.99], [10.15, 9.19, 10.43], [7.44, 6.83, 3.42], [6.27, 5.55, 10.51], [7.3, 1.99, 0.83], [5.29, 1.14, 5.7], [9.95, 1.15, 9.16], [1.55, 5.39, 10.2], [4.17, 0.88, 7.96], [10.14, 1.62, 6.05], [2.27, 7.51, 8.68], [7.35, 7.87, 6.0], [0.92, 4.95, 2.1], [3.34, 3.99, 1.18], [0.55, 0.55, 0.81], [9.93, 6.66, 9.4], [1.71, 8.0, 0.42], [10.05, 4.38, 7.77], [10.69, 0.78, 3.71], [4.71, 0.67, 2.82], [9.04, 9.99, 7.79], [2.89, 9.96, 1.27], [6.21, 9.52, 4.14], [1.76, 2.79, 8.71]], "Si": [[3.29, 10.33, 8.55], [4.46, 10.48, 1.49], [2.32, 9.3, 5.77], [6.52, 1.18, 10.41], [9.36, 5.19, 9.01], [10.41, 6.92, 5.15], [6.57, 6.19, 8.98], [2.26, 6.81, 10.09]]}}, "density": {"method": "The volume that VASP's r²SCAN+rVV10 gave after the learned potential's quench.", "known_error": "It was 4% from the measured density (root mean square) in 45 oxide glasses and dense films.", "g_per_cm3": 2.87}, "thermal_conductivity": {"method": "Calculated by the harmonic theory of Allen and Feldman, in r²SCAN+rVV10 without spin, by our plane-wave PAW DFT code. That relaxed the cell's atoms again at its volume, to 0.003 eV/Å, and found its force constants by perturbation theory, at 500 eV and Γ. They were interpolated to 4×4×4 wavevectors, with the long-ranged forces of the Born charges. A mode's diffusivity sums its couplings to the others by the heat flux, and we gave that sum's delta function a Gaussian's standard deviation of 1.5 meV, which is four spacings of the lower half of the modes. The modes have Bose–Einstein statistics, and the structure is frozen at every temperature. Anharmonicity, the long free paths of sound waves, any electrons' heat and a film's interfaces are left out.", "known_error": "It usually reads low, and it failed its check on films. For about 55 bulk oxide glasses at room temperature, it gave a median 0.8 of the measured value, and 0.65 to 1.1 for eight in ten. About a quarter of those were measured as diffusivities, which we multiplied by our own heat capacities. For 19 oxide and nitride films the median was 0.8 too, but that range was 0.5 to 1.6, and it predicted the changes between one laboratory's films no better than assuming none. In–Zn and In–Ga–Zn oxides read 0.45 to 0.75, and no oxide of Hf or Zr could be checked. Other temperatures are nearly unchecked, and the cold values can be much lower still, as Si₃N₄'s was at 100 K.", "at_300_k_w_per_m_k": 1.23, "along_x_y_and_z_at_300_k_w_per_m_k": [1.25, 1.17, 1.26], "by_temperature_w_per_m_k": {"100 K": 0.491, "150 K": 0.76, "200 K": 0.964, "250 K": 1.11, "300 K": 1.23, "400 K": 1.37, "500 K": 1.45, "600 K": 1.51}}, "dielectric_response": {"method": "Perturbation theory in r²SCAN+rVV10 by our DFT code, on a shifted 2×2×2 mesh, with the ions' part from the harmonic modes at Γ. One soft mode can dominate that part in a cell.", "known_error": "These weren't themselves checked against measurements. In 356 oxide cells both constants were a median 2% above those of a method in VASP, whose static constant erred by about 25% against measured oxides. That one was 1.6 to 1.8 times too high for five of nine films with much La or Zr, and only 0.4 to 0.6 of the four highest measured constants, those of Nb₂O₅, SrTa₂O₆, LaLuO₃ and a bismuth borate.", "electronic_dielectric_constant": 2.61, "static_dielectric_constant": 6.76, "mean_born_charges_e": {"Al": 2.7, "O": -1.75, "Si": 3.15}}, "run_times": ["r²SCAN+rVV10 relaxation, perturbation theory with a field and Allen–Feldman sums in our DFT code (104 atoms): 420 s on 16 vCPUs (AMD EPYC)."]}